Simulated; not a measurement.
{"material": "amorphous Sn₇₁In₂₀Ga₉ oxide", "nominal_atomic_percent": {"Ga": 3.15, "In": 7.01, "O": 64.97, "Sn": 24.87}, "how_its_cells_were_made": "The learned potential PET-MAD-S 1.6 cooled 6 melts of about 100 atoms (starting temperature 3400 to 3800 K) at 75 to 84 K/ps, with its pressure corrected to DFT's, to 45% of their starting temperature, and then to 300 K in a few ps. VASP, in r²SCAN+rVV10 without spin, then relaxed each glass's atoms and volume at 0 K. Springs kept the hot anions from pairing. So fast a quench leaves more disorder than a real glass has, and the composition may really crystallise or unmix.", "cell": "Number 5 of 6. One cell's values scatter about the glass's.", "atoms_in_the_cell": {"Ga": 3, "In": 7, "O": 65, "Sn": 25}, "structure": {"method": "A learned potential's quench, last relaxed in r²SCAN+rVV10 by our DFT code.", "cubic_cell_side_angstrom": 10.87, "positions_angstrom": {"Ga": [[9.81, 3.65, 6.27], [9.74, 1.61, 8.95], [5.65, 5.4, 0.88]], "In": [[9.55, 6.95, 7.02], [4.82, 0.06, 4.37], [1.15, 7.69, 10.6], [7.52, 3.16, 0.15], [0.35, 10.03, 5.42], [2.71, 3.59, 10.42], [1.88, 5.69, 7.49]], "O": [[6.24, 1.02, 8.19], [1.59, 8.84, 4.32], [7.38, 6.53, 0.8], [7.56, 10.67, 6.32], [5.18, 6.83, 10.41], [2.9, 8.44, 9.52], [9.54, 10.47, 3.97], [5.81, 8.78, 1.42], [1.15, 4.86, 2.47], [0.45, 9.58, 9.89], [4.0, 9.7, 5.84], [6.53, 9.65, 3.99], [3.84, 4.91, 6.61], [6.3, 1.55, 0.04], [8.8, 2.44, 1.96], [6.17, 4.6, 4.51], [8.78, 6.05, 8.79], [2.92, 7.47, 6.93], [9.06, 2.23, 7.28], [2.72, 0.64, 3.76], [8.73, 0.04, 9.02], [5.24, 10.21, 10.4], [8.68, 5.19, 6.03], [9.3, 4.85, 3.1], [3.4, 0.32, 8.41], [6.08, 6.22, 7.88], [3.94, 4.43, 0.98], [2.89, 2.34, 6.09], [2.49, 6.28, 4.17], [7.62, 7.7, 6.29], [2.87, 9.89, 0.86], [6.31, 4.63, 10.02], [0.7, 3.67, 10.77], [7.84, 8.62, 9.44], [0.59, 10.38, 1.83], [9.93, 7.97, 0.52], [8.29, 10.37, 1.26], [3.26, 3.64, 3.8], [10.25, 0.88, 0.17], [2.65, 7.18, 1.14], [0.47, 6.47, 6.09], [1.59, 10.0, 7.12], [5.28, 7.11, 5.0], [0.35, 3.88, 4.97], [10.56, 7.23, 3.12], [0.12, 4.18, 7.72], [6.15, 3.69, 6.98], [0.55, 6.44, 9.09], [4.98, 6.27, 2.41], [0.74, 1.42, 8.89], [0.57, 1.25, 5.68], [9.09, 3.14, 9.77], [4.17, 2.9, 9.0], [5.45, 0.92, 2.61], [8.34, 2.6, 4.94], [9.76, 8.89, 6.21], [6.67, 4.04, 1.81], [3.99, 8.85, 3.32], [2.91, 1.52, 10.86], [9.65, 5.18, 0.59], [7.87, 7.49, 3.45], [3.08, 5.24, 9.15], [5.57, 1.78, 5.29], [5.41, 8.89, 8.13], [0.42, 2.12, 2.7]], "Sn": [[7.08, 6.73, 9.64], [4.53, 3.5, 5.4], [8.19, 9.19, 4.96], [4.75, 1.15, 9.64], [1.35, 0.29, 10.75], [3.35, 7.9, 5.06], [1.88, 1.09, 7.29], [2.28, 9.83, 2.75], [5.9, 7.87, 3.2], [9.36, 9.67, 10.49], [10.55, 3.73, 1.69], [6.71, 5.92, 5.99], [10.27, 4.81, 9.52], [7.18, 1.89, 6.54], [9.82, 0.62, 2.25], [7.68, 3.68, 3.45], [1.7, 2.37, 4.33], [3.47, 9.22, 7.76], [0.45, 5.81, 4.21], [3.09, 5.5, 2.42], [9.06, 6.73, 1.91], [6.28, 10.75, 1.25], [4.9, 4.67, 8.4], [7.0, 10.0, 8.14], [4.19, 8.43, 0.17]]}}, "density": {"method": "The volume that VASP's r²SCAN+rVV10 gave after the learned potential's quench.", "known_error": "It was 4% from the measured density (root mean square) in 45 oxide glasses and dense films.", "g_per_cm3": 6.49}, "thermal_conductivity": {"method": "Calculated by the harmonic theory of Allen and Feldman, in r²SCAN+rVV10 without spin, by our plane-wave PAW DFT code. That relaxed the cell's atoms again at its volume, to 0.003 eV/Å, and found its force constants by perturbation theory, at 500 eV and Γ. They were interpolated to 4×4×4 wavevectors, with the long-ranged forces of the Born charges. A mode's diffusivity sums its couplings to the others by the heat flux, and we gave that sum's delta function a Gaussian's standard deviation of 1.1 meV, which is four spacings of the lower half of the modes. The modes have Bose–Einstein statistics, and the structure is frozen at every temperature. Anharmonicity, the long free paths of sound waves, any electrons' heat and a film's interfaces are left out.", "known_error": "It usually reads low, and it failed its check on films. For about 55 bulk oxide glasses at room temperature, it gave a median 0.8 of the measured value, and 0.65 to 1.1 for eight in ten. About a quarter of those were measured as diffusivities, which we multiplied by our own heat capacities. For 19 oxide and nitride films the median was 0.8 too, but that range was 0.5 to 1.6, and it predicted the changes between one laboratory's films no better than assuming none. In–Zn and In–Ga–Zn oxides read 0.45 to 0.75, and no oxide of Hf or Zr could be checked. Other temperatures are nearly unchecked, and the cold values can be much lower still, as Si₃N₄'s was at 100 K.", "at_300_k_w_per_m_k": 0.783, "along_x_y_and_z_at_300_k_w_per_m_k": [0.833, 0.709, 0.806], "by_temperature_w_per_m_k": {"100 K": 0.428, "150 K": 0.567, "200 K": 0.664, "250 K": 0.734, "300 K": 0.783, "400 K": 0.844, "500 K": 0.878, "600 K": 0.898}}, "dielectric_response": {"method": "Perturbation theory in r²SCAN+rVV10 by our DFT code, on a shifted 2×2×2 mesh, with the ions' part from the harmonic modes at Γ. One soft mode can dominate that part in a cell.", "known_error": "These weren't themselves checked against measurements. In 356 oxide cells both constants were a median 2% above those of a method in VASP, whose static constant erred by about 25% against measured oxides. That one was 1.6 to 1.8 times too high for five of nine films with much La or Zr, and only 0.4 to 0.6 of the four highest measured constants, those of Nb₂O₅, SrTa₂O₆, LaLuO₃ and a bismuth borate.", "electronic_dielectric_constant": 4.22, "static_dielectric_constant": 14.1, "mean_born_charges_e": {"Ga": 3.27, "In": 3.31, "O": -2.08, "Sn": 4.08}}, "run_times": ["r²SCAN+rVV10 relaxation, perturbation theory with a field and Allen–Feldman sums in our DFT code (100 atoms): 667 s on 16 vCPUs (AMD EPYC)."]}